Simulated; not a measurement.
{"step": "BHCl2* → BCl2* + H*", "face": "Rh(111)", "about": "Part of a network of reactions for the thermal atomic layer deposition of Rh on itself. The slab was cut from the crystal at rev-vdW-DF2's lattice (a = 3.811 Å), and is 6.6 Å thick, with its lowest 50% of atoms held. In rev-vdW-DF2's tests of this slab with Cl, CO and an adatom, a finer k-mesh than the energies' moved an energy of adsorption by up to 0.01 eV (0.6%), a wider cell (where the site was the same) by 0.04 eV (2.1%), and more held layers by 0.06 eV (3.0%), where the percentages are of those energies' mean size. The clean slab has no moment in rev-vdW-DF2, but r²SCAN+rVV10 has a magnetic state that is 3 meV an atom lower, which isn't used.", "method": "Plane-wave PAW DFT in our DFT code. rev-vdW-DF2 made the structures and vibrations, from starts that learned potentials proposed, and r²SCAN+rVV10, optB88-vdW and RPBE are single points on those structures. optB88-vdW is close kin to rev-vdW-DF2, so their agreement shows little, and RPBE has no dispersion, so it binds large fragments too weakly. A star marks what is adsorbed. Each fragment is alone in its cell on a clean face, where a film that grows is crowded and rough. Energies are electronic, with no zero-point energy unless they say so. The slab is Rh64, with its lowest 32 atoms held, in a cell of 1.01 nm² by 22.5 Å, with a dipole correction. Its k-mesh is 2×2 shifted for structures and 3×3 shifted for energies, which are extrapolated from a Gaussian smearing of 0.2 eV. Each energy had a search for lower electronic states. rev-vdW-DF2's also tested for a magnet, and the other methods have spin only where it found one. Wavenumbers are with the slab held still, so by the reduced mass the stretch of a bond to one of its atoms is too low, by up to about half where that atom is much the lighter. Reactants and products are each at their lowest found, and apart, from runs that aren't among those timed here. Free molecules and solids were relaxed in rev-vdW-DF2 too, in cells and meshes of their own, and each method has one cutoff for them and the slab. Atoms count as bonded within 1.22 times the sum of their covalent radii plus 0.1 Å, and hollows of different stacking aren't told apart.", "search": "The learned potential PET-MAD began 18 scans and 40 guesses with the bonds half made, and refined the lowest, which it also tried at 24 other places. Another learned potential climbed from 32 copies of the lowest tops. DFT tried 4 of the lowest paths, and a lower one may exist. Moves between sites and conformers are taken to be faster than the step. One calculator jumped between all these structures, which is the likely cause of any warning on its trajectory's energy.", "known_errors": ["Against 15 barriers of small molecules on Ru, Rh, Ir and NiAl, derived from measurements (three are those of functionals that match molecular beams, one of them RPBE), the mean absolute error was 0.41 eV (46% of the mean size) in rev-vdW-DF2, 0.50 (55%) in r²SCAN+rVV10, 0.35 (39%) in optB88-vdW and 0.16 (18%) in RPBE. On average rev-vdW-DF2 put the 7 from the gas 0.56 eV (77%) too low, the 5 splittings on the surface 0.29 eV (31%) too low and the 3 recombinations 0.28 eV (22%) too high. In rev-vdW-DF2, 29 differences between them of over 0.2 eV (0.87 on average) were 58% off, and 86% had the right sign. So rev-vdW-DF2 missed our pass mark (0.2 eV and 25%, with differences under 50% off and 85% right in sign). RPBE met it. Trends between faces are barely tested. No measured case had a halogen, a precursor or a large ligand, or was on Mo or a silicide.", "A random 162 steps were searched again on PET-MAD alone, about three times as hard and from another seed. In rev-vdW-DF2 its top was over 0.1 eV lower (about 14% of a typical barrier) in 24, and that much higher in 11. Only 10 of the lower ones were converged saddles that lead to the products, and those were at most 0.5 eV lower.", "As a test of the program alone, VASP made r²SCAN+rVV10 single points on the same structures for 1099 steps of smaller fragments without spin. Its barriers differed from our DFT code's by a mean 0.004 eV (0.6% of their mean size), and by at most 0.03."], "outcome": "The top is a saddle that was converged on DFT's forces, with a negative curvature along its mode. DFT relaxations from its two sides gave the structures before and after it. Those could stop at 0.05 eV/Å, so either may be a shelf and no true minimum.", "top_above_the_reactants_eV": {"rev-vdW-DF2": 0.05, "r²SCAN+rVV10": 0.05, "optB88-vdW": 0.06, "RPBE": 0.06, "range": "0.01 eV, of values near zero (0.01 eV without RPBE)"}, "top_above_the_free_molecule_eV": {"rev-vdW-DF2": -1.71, "r²SCAN+rVV10": -2.14, "optB88-vdW": -1.56, "RPBE": -0.6, "range": "1.54 eV, 102% of their mean size (0.58 eV without RPBE)", "signs": "agree"}, "reaction_energy_eV": {"rev-vdW-DF2": -0.24, "r²SCAN+rVV10": -0.21, "optB88-vdW": -0.27, "RPBE": -0.24, "range": "0.06 eV, 25% of their mean size (0.06 eV without RPBE)", "signs": "agree"}, "rates": {"about": "By transition-state theory, at kT/h over the highest in free energy of the top and the two sides, with no tunnelling, diffusion or count of equivalent paths. Where two fragments meet, a constant is per site, and is to be multiplied by both coverages. The adsorbate's atoms vibrate harmonically on a rigid slab, with imaginary modes and those under 50 cm⁻¹ raised to that, which understates the entropy of what is loosely bound.", "°C": [200, 300, 400], "forward": {"rev-vdW-DF2_zero_point_change_to_the_top_eV": -0.06, "rev-vdW-DF2_prefactor_over_the_top_at_300_°C_per_s": "1.2e+13", "log10_rate_constant_per_s": {"rev-vdW-DF2": [13.0, 13.1, 13.1], "r²SCAN+rVV10": [13.0, 13.1, 13.1], "optB88-vdW": [13.0, 13.1, 13.1], "RPBE": [13.0, 13.1, 13.1], "range": [0.0, 0.0, 0.0], "range_without_RPBE": [0.0, 0.0, 0.0]}}, "backward": {"rev-vdW-DF2_zero_point_change_to_the_top_eV": -0.01, "rev-vdW-DF2_prefactor_over_the_top_at_300_°C_per_s": "7.1e+12", "log10_rate_constant_per_s": {"rev-vdW-DF2": [9.7, 10.3, 10.8], "r²SCAN+rVV10": [10.1, 10.6, 11.0], "optB88-vdW": [9.4, 10.1, 10.5], "RPBE": [9.7, 10.3, 10.7], "range": [0.7, 0.5, 0.5], "range_without_RPBE": [0.7, 0.5, 0.5]}}, "from_the_gas": {"about": "Of an ideal gas that is trapped at every collision, and then either leaves or takes this step, on 15 sites a nm².", "collisions_per_site_and_s_at_10_Pa": [8900.0, 8100.0, 7400.0], "log10_chance_per_collision": {"rev-vdW-DF2": [0.0, 0.0, 0.0], "r²SCAN+rVV10": [0.0, 0.0, 0.0], "optB88-vdW": [0.0, 0.0, 0.0], "RPBE": [0.0, 0.0, 0.0], "range": [0.0, 0.0, 0.0], "range_without_RPBE": [0.0, 0.0, 0.0]}}}, "in_rev-vdW-DF2": {"apart": {"BHCl2*": "Cl to 1 Rh (×2); B to 3 Rh; H to 1 Rh", "BCl2*": "Cl to 1 Rh (×2); B to 2 Rh", "H*": "H to 3 Rh"}, "along_the_path": {"before": {"eV_against_the_top_on_the_structures_mesh": -0.05, "parting_B2–H3_Å": 1.4, "bonded": "Cl to 1 Rh (×2); B to 3 Rh; H to 1 Rh"}, "top": {"eV_against_the_top_on_the_structures_mesh": 0.0, "parting_B2–H3_Å": 1.82, "bonded": "Cl to 1 Rh (×2); B to 3 Rh; H to 1 Rh"}, "after": {"eV_against_the_top_on_the_structures_mesh": -0.21, "parting_B2–H3_Å": 3.02, "bonded": "Cl to 1 Rh (×2); B to 3 Rh; H to 3 Rh"}}, "at_the_top": {"bonds_to_the_slab_Å": {"Cl1–Rh(s)": [2.5], "B2–Rh(s)": [2.05, 2.25, 2.25], "H3–Rh(s)": [1.6], "Cl4–Rh(s)": [2.5]}, "own_bonds_Å": {"Cl1–B2": 1.88, "B2–Cl4": 1.88}, "bader_charge_e": -0.13, "bader_charges_e": {"Cl1": -0.55, "B2": 1.04, "H3": -0.07, "Cl4": -0.55}, "work_function_eV": {"clean": 5.43, "with_it": 5.23}, "d_band_centre_of_the_bonded_atoms_when_clean_eV": -1.77, "largest_move_of_a_slab_atom_Å": 0.15, "wavenumbers_cm-1": "346i 40 99 99 151 182 283 369 380 585 621 1946", "structure_Å": "Cl1 0.00 0.00 2.54; B2 -1.52 0.51 1.58; H3 -1.55 2.33 1.69; Cl4 -3.05 -0.01 2.54; Rh(s) -0.13 -0.44 0.09; Rh(s) -1.52 1.97 0.14; Rh(s) -2.91 -0.43 0.08"}}, "notes": ["No barrier was sought between the gas and its adsorbed state."], "run_times": ["a search for a fragment's poses with the learned potential PET-MAD (68 atoms): 411 s on 16 vCPUs (AMD EPYC).", "a search for a step's saddles with the learned potential PET-MAD (68 atoms): 381 s on 16 vCPUs (AMD EPYC).", "rev-vdW-DF2 search for a saddle and its ends in our DFT code, with the learned potential PET-MAD choosing the steps, 2 runs (68 atoms): 305 to 533 s each on 16 vCPUs (AMD EPYC).", "rev-vdW-DF2 relaxation of a slab in our DFT code (64 atoms): 27 s on 16 vCPUs (AMD EPYC).", "rev-vdW-DF2 single point on a slab in our DFT code, with a search for lower electronic states, 3 runs (64 to 68 atoms): 21 to 488 s each on 16 vCPUs (AMD EPYC, Intel Xeon).", "r²SCAN+rVV10 single point on a slab in our DFT code, with a search for lower electronic states, 2 runs (64 to 68 atoms): 103 to 129 s each on 16 vCPUs (AMD EPYC).", "optB88-vdW single point on a slab in our DFT code, with a search for lower electronic states, 2 runs (64 to 68 atoms): 43 to 76 s each on 16 vCPUs (AMD EPYC, Intel Xeon).", "RPBE single point on a slab in our DFT code, with a search for lower electronic states, 2 runs (64 to 68 atoms): 26 to 114 s each on 16 vCPUs (AMD EPYC, Intel Xeon).", "searches for saddles and their ends with a learned potential, and not DFT (68 atoms): 11 s on one shared H100.", "rev-vdW-DF2 force constants of an adsorbate by finite differences in our DFT code (68 atoms): 262 s on 16 vCPUs (AMD EPYC)."]}